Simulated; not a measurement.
{"film": "amorphous InGaZnO₄ (cooled at 270 K/ps)", "defect": "one added H", "series": "Added H atoms in amorphous InGaZnO₄ (cooled at 270 K/ps), from site to site", "method": "Plane-wave PAW DFT in our DFT code, at the one k-point (¼, ¼, ¼) and at the film's own fixed lattice. r²SCAN found the structures, with the middle of a smooth cutoff at 330 eV in the searches and then at 540 eV. HSE06, DD-PBE0 and HISS are single points at those structures, at 510 eV. DD-PBE0 has 1/ε∞ = 0.279 of exact exchange, by the film's calculated ε∞, and HISS is a double range-separated hybrid. An even number of electrons was relaxed without spin, and then tested for a lower magnetic state in r²SCAN, but in the hybrids only at saddles with a narrow gap. \"HSE06, relaxed\" is no single point, but has each structure converged again in HSE06. At each charge DFT relaxed starting structures about the site, and for a full shell that stayed there a learned potential proposed more. The lowest form at the site was taken, which needn't be the lowest in the cell. Where hops were searched, it then settled, step by step, into any lower minimum that it reaches with its electrons kept, either over less than 0.2 eV or, if that minimum is no hop away, by a way no higher than its lowest hop. Values are for the settled form unless they say otherwise. H was searched throughout one sphere, of radius 3.5 Å about an O, so its forms lie at different places. At +1 it's a hydroxyl. At −1 it was searched as H⁻ on metal, and separately as a hydroxyl beside two electrons that metals trap within 4.2 Å of the H, and a level takes the lower of those in each method unless it says otherwise. That second search mostly began by drawing two metals together as the O between them made way. It had no learned potential, hops or settling, so how fast its form arises is unknown, and charge 0 wasn't started from it. A formation energy has the Fermi level at the conduction edge, counts O from ½O₂ and H from ½H₂ at rest, and has Kumagai and Oba's correction for a charge's images. A level (q/q′) is the Fermi level at which those charges tie. Levels are counted from the same method's conduction edge in the perfect cell, with its atoms at rest, so a negative one is in the gap and a positive one in the band. That edge is at Γ, from a 2×2×2 mesh. Electrons that spread over more than a quarter of the atoms are the band's, and give no value. Atoms' shares and charges, lengths and harmonic wavenumbers are r²SCAN's. A free energy adds the ideal gas and three modes for each atom that comes or goes, and no other change in the film's vibrations or edges. To see whether the glass itself had relaxed, each full shell's form was undone, with any missing O put back in the best of up to 25 holes. A form one hop away wasn't, and may include such a gain. It's the end of one of the lowest few hops, and others may end lower. In, Ga and Zn count as bonded to O within 2.65, 2.35 and 2.5 Å, and to H within 2.45, 2.2 and 2.25. A bond to O is broken or made if it passes that by 0.15 Å on both sides. Coordinates are in Å from the O, the vacant site, the H or the middle of two H.", "film's_making": "The film is modelled by 8 cubic, periodic and stoichiometric cells of 168 atoms, with no surface and no hydrogen of their own. A learned potential cooled each from a melt, at 270 K/ps from 1,900 to 700 K, at no pressure. r²SCAN relaxed the cells to zero pressure, though a cube keeps a shear stress of about 1 GPa, and aged them: it put a vacancy (neutral, and +2) or a proton at each O, or a hydride beside each metal atom, relaxed, undid that and relaxed again, and kept any form that was over 0.04 eV lower with no O–O or metal–metal bond. A wider search can still find lower ones. A sputtered or ALD film isn't made so, and its structure may differ.", "known_errors": "At 34 sites r²SCAN's search was repeated with twice the effort and another seed. Of their 60 forms, 49 kept their energy within 0.05 eV. Seven came out lower, by up to 0.4 eV (about 30% of r²SCAN's gap), and four higher, by up to 0.75. Forms in five compositions were relaxed again in cells eight times as large, in r²SCAN at the lower cutoff and with no new search. Some bare vacancies then gave their electrons to the band, and fell by 0.4 to 1.5 eV (30% of r²SCAN's gap or more), so the small cell can hold forms that a film wouldn't. They were all three neutral ones whose filled level lay within 0.3 eV of the conduction edge, three of 13 from there to 0.7, and seven of nine at +1 within 0.6, but none of 13 deeper forms. With electrons kept at the defect, 39 levels moved by 0.05 eV (root mean square; 4% of that gap), and 81 formation energies by 0.06, but 20 others, in which more than five atoms move over 0.5 Å, by 0.18 (15%). At the same structures, 16 r²SCAN levels differed in VASP by 0.04 eV, and 40 formation energies by 0.07 (root mean squares; 3 and 5% of the gap). From each method's conduction edge, 29 levels lay on average 0.57 eV higher in r²SCAN than in the RPA with G₀W₀'s edge, and 0.40 higher in HSE06 (19 and 14% of G₀W₀'s gap). DD-PBE0's and HISS's differed from the RPA's by 2 and 5% of it (root mean squares), though their gaps are 17% wider. Those tests were made before the hydroxyl was searched at −1. With about twice the starts its energy stayed within 0.05 eV at 17 of 24 sites, fell at six, by up to 0.3 eV (about 25% of r²SCAN's gap), and rose at one, by 0.4. A site then also starts from the whole cell's other minima, which lowered about one in eight, by a median of 0.3 eV and up to 1.2. Others may be missed by as much. In cells eight times as large, 20 forms with two electrons trapped beside one H were relaxed again too. Five of the nine whose filled level lay over r²SCAN's conduction edge or within 0.3 eV of it gave them to the band, but none of 11 deeper ones. With their electrons kept, their levels moved by 0.05 eV (root mean square; 3% of r²SCAN's gap). With the hydroxyl, 13 r²SCAN levels differed in VASP by 0.02 eV (2% of the gap), and 11 lay on average 0.57 eV over the RPA's, HSE06's 0.36 over, DD-PBE0's 0.04 under and HISS's 0.06 over (19, 12, 1 and 2% of G₀W₀'s gap). The correction for images puts its whole charge at the H, which by a model of two point charges lowers its level by about 0.02 eV.", "lab_check": "We found no measured thermodynamic level or formation energy of this defect in an amorphous film, so those and their trends with composition are unchecked. r²SCAN and HSE06 make H a shallow donor in crystalline ZnO, In₂O₃ and β-Ga₂O₃, as H or muonium is observed to be, while DD-PBE0 and HISS put its (+1/−1) level 0.3 eV under β-Ga₂O₃'s conduction edge. In dense amorphous InGaZnO₄ each method makes the lowest H⁺ stabler than the lowest H⁻ up to the conduction edge, in all eight cells, and in HSE06 no neutral atom was stable at any of 58 sites, as measured carriers and muons imply. A hydroxyl beside two trapped electrons, which was searched after that check, is stabler than the cell's lowest H⁺ at the edge in one of them in DD-PBE0 and HISS, and in none in r²SCAN or HSE06. With no bar set, H⁻'s filled level there (at the 50 or so sites where it stood out from the valence band) was on average 27% shallower in HSE06 than a measured state that grows with H but may be OH's, and 3 to 6% deeper in HISS and DD-PBE0. Five of hydrogen's harmonic wavenumbers in crystalline ZnO and In₂O₃ were 5.3% from measured ones in r²SCAN (root mean square, with the stretches' anharmonicity taken out), which just misses our bar of 5%. HSE06's gap of amorphous InGaZnO₄ is 21% under measured ones, and DD-PBE0's and HISS's are 8 to 9% over.", "cell": {"atoms": "In24 Ga24 Zn24 O96", "side_Å": 12.91, "film's_density_g/cm³": 5.75}, "site": "cell 5, site 145, an O that was chosen at random, apart from its cell's others", "cell's_gap_eV": {"r²SCAN": 0.95, "HSE06": 2.08, "DD-PBE0": 3.06, "HISS": 2.93, "HSE06, relaxed": 2.19}, "calculated_static_permittivity_in_the_correction": 12.3, "charges": [{"charge": "+1", "starting_structures": "55, of which 11 went to another place or bonding", "hydrogen_is": "a hydroxyl", "hydrogen": [{"nearest_O_Å": 0.975, "next_O_Å": 2.03, "between_those_O_Å": 2.85, "nearest_O's_metals": "In at 2.10 Å (5 O), Zn at 2.14 Å (4 O), Zn at 2.23 Å (4 O)", "Bader_charge_e": 0.6}], "from_the_chosen_site_Å": 4.26, "film's_change": {"furthest_move": "Zn by 0.84 Å", "move_over_0.5_Å": "2 Zn", "bonds_broken": "1 In–O, 1 Ga–O and 2 Zn–O", "bonds_made": "2 Zn–O"}, "atoms_within_3.5_Å_xyz": "H 0.00 0.00 0.00; O 0.05 0.47 -0.85; O -1.31 -1.06 1.13; Zn -0.25 -2.28 0.06; O 1.63 -1.64 0.77; Zn -0.87 2.40 -0.20; In 1.89 1.38 -1.28; Ga -2.68 -0.31 0.16; Zn -0.15 -0.66 -2.65; O -2.42 1.49 0.15; O -0.78 -2.41 -1.89; Zn 2.11 -0.46 2.33; O -2.66 -0.49 -1.71; O 2.73 1.87 0.64; O 1.80 -0.07 -2.90; O 0.68 3.21 -1.02", "H's_wavenumbers_cm⁻¹": [3553, 959, 644], "formation_energy_eV": {"r²SCAN": -0.76, "HSE06": -0.5, "DD-PBE0": -0.11, "HISS": -0.2, "HSE06, relaxed": -0.47}, "of_which_the_images'_correction_in_r²SCAN_eV": 0.1, "a_lower_form_one_hop_away": {"hop": "the proton moves to another O", "barrier_in_r²SCAN_eV": 0.46, "formation_energy_eV": {"r²SCAN": -0.94, "HSE06": -0.73, "DD-PBE0": -0.33, "HISS": -0.34, "HSE06, relaxed": -0.68}}, "to_add_for_a_free_energy_eV": {"for its H, against 0.05 bar of H₂": {"100 °C": 0.44}}}, {"charge": "0", "searched_without": "any start from the hydroxyl beside trapped electrons, which with one electron may be a form too, and the lowest", "starting_structures": "2, of which 1 trapped their charge elsewhere in the film and 1 gave electrons to the conduction band", "no_form": "r²SCAN found none here, and the hybrids weren't tried."}, {"charge": "−1", "searched_as": "H⁻ on metal", "starting_structures": "45, of which 5 went to another place or bonding and 10 gave electrons to the conduction band", "hydrogen_is": "H on metal", "hydrogen": [{"nearest_O_Å": 2.584, "its_metals": "Zn at 1.64 Å (3 O), In at 2.06 Å (5 O)", "Bader_charge_e": -0.48}], "from_the_chosen_site_Å": 2.4, "film's_change": {"furthest_move": "O by 1.24 Å", "move_over_0.5_Å": "2 O, 2 Zn, 1 Ga and 1 In", "bonds_broken": "1 In–O, 1 Ga–O and 2 Zn–O", "bonds_made": "1 Zn–O"}, "atoms_within_3.5_Å_xyz": "H 0.00 0.00 0.00; Zn 0.68 -0.46 1.42; In 0.18 -0.61 -1.95; Ga -0.68 2.13 -0.72; O -2.15 1.43 0.17; O 2.27 -0.28 -1.28; O -0.44 1.40 -2.37; O -1.97 -0.95 -1.77; O 2.43 0.75 1.34; Ga 2.46 1.45 -0.63; O 1.08 2.69 -0.43; Ga -2.10 -2.11 -0.38; O -0.97 -2.72 0.95; O -0.38 -0.75 2.94; O 1.83 -2.09 1.43; O 0.44 -2.71 -1.71", "H's_wavenumbers_cm⁻¹": [1523, 839, 622], "highest_filled_Kohn–Sham_level_with_over_8%_on_H,_where_near_or_over_the_valence_edge_eV": {"HSE06": -2.23, "DD-PBE0": -3.19, "HISS": -3.09, "HSE06, relaxed": -2.28}, "formation_energy_eV": {"r²SCAN": 0.4, "HSE06": 0.2, "DD-PBE0": -0.24, "HISS": -0.3, "HSE06, relaxed": 0.16}, "of_which_the_images'_correction_in_r²SCAN_eV": 0.13}, {"charge": "−1", "searched_as": "a hydroxyl beside two trapped electrons", "starting_structures": "91, of which 19 went to another place or bonding, 21 gave electrons to the conduction band and 13 trapped their charge elsewhere in the film", "hydrogen_is": "a hydroxyl", "hydrogen": [{"nearest_O_Å": 0.991, "next_O_Å": 1.71, "between_those_O_Å": 2.68, "nearest_O's_metals": "Zn at 1.94 Å (4 O), Ga at 2.13 Å (5 O), In at 2.39 Å (6 O)", "Bader_charge_e": 0.6}], "trapped_electrons": {"of_the_highest_filled_level": "In with 3 O has 15% (and gains 0.70 e), Zn with 3 O has 13% (and gains 0.36 e), Zn with 3 O has 7% (and gains 0.18 e)", "closest_of_those_metals": "In–Zn at 2.53 Å, against 3.28 in the perfect film"}, "from_the_chosen_site_Å": 2.27, "film's_change": {"furthest_move": "O by 3.71 Å", "move_over_0.5_Å": "4 O, 1 Zn and 1 In", "bonds_broken": "3 In–O and 4 Zn–O", "bonds_made": "2 In–O, 2 Ga–O and 3 Zn–O"}, "atoms_within_3.5_Å_xyz": "H 0.00 0.00 0.00; O -0.89 -0.31 -0.30; O 1.58 0.15 0.62; Zn -0.72 -1.73 1.00; Ga 1.55 0.89 -1.42; O 0.16 2.10 -1.08; O 1.26 -0.87 -1.96; Ga -1.65 1.46 -1.21; In -0.84 -1.22 -2.51; O 0.89 -2.81 0.84; In 2.62 -1.69 0.58; Ga 2.12 1.12 2.09; O -1.48 0.78 -2.91; O 0.89 2.50 2.11; O -3.25 1.01 -0.36", "H's_wavenumbers_cm⁻¹": [3197, 1227, 874], "trapped_electrons'_Kohn–Sham_level_eV": {"r²SCAN": -0.83, "HSE06": -1.57, "DD-PBE0": -2.46, "HISS": -2.16, "HSE06, relaxed": -1.56}, "formation_energy_eV": {"r²SCAN": 0.22, "HSE06": -0.03, "DD-PBE0": -0.43, "HISS": -0.27, "HSE06, relaxed": -0.05}, "of_which_the_images'_correction_in_r²SCAN_eV": 0.11, "relaxed_at_+1,_in_r²SCAN_at_the_lower_cutoff": {"over_the_form_given_at_+1_eV": 1.35, "film's_furthest_atom_from_its_first_place_Å": 3.76}}], "level_(+1/−1)_from_the_conduction_edge_eV": {"r²SCAN": 0.49, "HSE06": 0.24, "DD-PBE0": -0.16, "HISS": -0.05, "HSE06, relaxed": 0.21}, "that_level_with_each_form_at_−1_eV": {"searched as H⁻ on metal": {"r²SCAN": 0.58, "HSE06": 0.35, "DD-PBE0": -0.07, "HISS": -0.05, "HSE06, relaxed": 0.32}, "searched as a hydroxyl beside two trapped electrons": {"r²SCAN": 0.49, "HSE06": 0.24, "DD-PBE0": -0.16, "HISS": -0.04, "HSE06, relaxed": 0.21}}, "that_level_with_the_lower_forms_one_hop_away_eV": {"r²SCAN": 0.58, "HSE06": 0.35, "DD-PBE0": -0.05, "HISS": 0.02, "HSE06, relaxed": 0.31}, "stable_charge_at_the_conduction_edge,_before_any_hop": {"r²SCAN": "+1", "HSE06": "+1", "DD-PBE0": "−1", "HISS": "−1", "HSE06, relaxed": "+1"}, "those_methods_agree_on_it": false, "notes": ["At charge +1, it settled outside the places or the bonding that were searched, and the values are for where it went.", "In HISS, the other charge is the stable one after that hop.", "In the second form at −1, a start whose charge was trapped further off, and so doesn't count as this defect's, lay 0.3 eV lower in the search.", "In the second form at −1, the film doesn't go back once the defect is undone, but in r²SCAN stays 0.94 eV over where it began."], "note_on_the_runs": "A run of rough relaxations has up to four, with the time of all and the steps of the longest.", "run_times": ["rough r²SCAN relaxations of a search, in our DFT code, 34 runs (168 to 169 atoms): 52 to 666 s each on 8 vCPUs (AMD EPYC, Intel Xeon).", "relaxations with a learned potential, and not DFT, 2 runs (169 atoms): 4 to 5 s each on one shared H100.", "r²SCAN relaxation and single point, in our DFT code, 7 runs (168 to 169 atoms): 162 to 677 s each on 8 vCPUs (AMD EPYC, Intel Xeon).", "single points in HSE06, DD-PBE0, HISS, with the search for lower states, in our DFT code, 2 runs (169 atoms): 43 to 52 s each on one H100.", "HSE06 relaxation and single point, in our DFT code, 2 runs (169 atoms): 26 to 27 s each on one H100.", "r²SCAN force constants by finite differences, in our DFT code, 3 runs (169 atoms): 205 to 736 s each on 8 vCPUs (AMD EPYC, Intel Xeon).", "rough r²SCAN relaxations of a search, in our DFT code, 26 runs (168 to 169 atoms): 141 to 2,486 s each on 4 vCPUs (AMD EPYC, Intel Xeon).", "single points in HSE06, DD-PBE0, HISS, with the search for lower states, in our DFT code, 2 runs (168 to 169 atoms): 44 to 52 s each on one H200.", "HSE06 relaxation and single point, in our DFT code, 2 runs (168 to 169 atoms): 24 to 29 s each on one H200.", "the molecule H₂ in each method, in our DFT code (2 atoms): 52 s on one H200.", "single points in r²SCAN, HSE06, DD-PBE0, HISS, with the search for lower states, in our DFT code (168 atoms): 119 s on one H200.", "single points in HSE06, with the search for lower states, in our DFT code (168 atoms): 36 s on one H200."]}